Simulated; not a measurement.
{"formula": "WPd3", "space_group": "Pmmn", "property": "Bader charges", "method": {"name": "r²SCAN, with Bader's analysis of the density", "program": "our DFT code", "known_error": "In our tests on over 100 crystals, our DFT code's and VASP's mean charges of an element differed by 0.01 e in the median, and by about 0.3 e at most, in perchlorates, where our DFT code's match a calculation with all the electrons."}, "notes": ["A Bader charge is not an oxidation state: in a salt it's usually smaller, and in an alloy it also counts how the atoms share the space.", "Our own script averages the atoms' charges, and gives any maximum of the density on a bond between two like atoms of a non-metal or metalloid to those atoms.", "Electrons between the atoms, as in an electride, count as an atom's unless the density has a maximum there.", "The values leave out spin–orbit coupling."], "structure": {"origin_choice": 2, "cell": {"a": 4.552, "b": 5.404, "c": 4.814}, "sites": [["W", "2a", 0.25, 0.25, 0.1589], ["Pd", "2b", 0.25, 0.75, 0.15], ["Pd", "4e", 0.25, 0, 0.6619]], "relaxed_in": "r²SCAN", "starting_structure": "a calculated one from the Alexandria database"}, "values": {"mean_charges_e": {"W": 1.13, "Pd": -0.38}, "mean_basin_volumes_Å3": {"W": 14.0, "Pd": 15.1}}, "ground_state": {"method": "r²SCAN", "program": "our DFT code", "energy_above_hull_meV_per_atom": 77, "magnetic_order": "none"}, "run_times": {"this_property": ["Our DFT code, r²SCAN single point with Bader charges (8 atoms, 700 k-points): 46 s on 4 vCPUs (Intel Xeon)."]}}